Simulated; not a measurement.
{"film": "RuAl", "face": "RuAl(100)", "precursor": "Ru3(CO)12", "co_reactants": ["AlH3(N(CH3)3)"], "about": "A calculated cycle of thermal atomic layer deposition (ALD), in growth on one face of the film itself, so it says nothing of nucleation on another material. Its values are calculated, and use a measurement only where they say so. The precursor and the process may never have been tried, and volatility wasn't calculated. * marks an adsorbed species, (g) a gas and (s) a solid. Formulas show which atoms are joined, and no multiple bonds.", "caveat": "In rev-vdW-DF2's tests of this slab with Cl, CO and an adatom, a finer k-mesh than the energies' moved an energy of adsorption by up to 0.02 eV (0.9%), a wider cell (where the site was the same) by 0.02 eV (0.9%), and more held layers by 0.02 eV (1.2%), where the percentages are of those energies' mean size.", "series": ["Thermal ALD on RuAl(100) with AlH3(N(CH3)3), in which the metal's precursor changes", "Thermal ALD on RuAl(100) from Ru3(CO)12, in which the co-reactant changes", "Thermal ALD from Ru3(CO)12 and AlH3(N(CH3)3), in which the film or its face changes"], "conditions": "Ru3(CO)12 at 10 Pa for 2 s, then AlH3(N(CH3)3) at 100 Pa for 10 s, each followed by 5 s in vacuum. Single Ru(CO)4 units are in equilibrium with larger molecules, which are taken to land as such units with no barrier.", "method": {"slab": "The slab was cut from the crystal at rev-vdW-DF2's lattice (a = 2.993 Å), and is 8.8 Å thick, with its lowest 57% of atoms held and Al outermost. In rev-vdW-DF2 it had the lowest surface energy of 8 endings of 5 low-index faces that aren't polar, each in its smallest cell, at chemical potentials midway between those of the film's equilibria with its two neighbouring solids.", "dft": "Plane-wave PAW DFT in our DFT code. Each adsorbed fragment and each step was calculated alone on a slab about 11 to 14 Å wide. Learned potentials proposed poses and paths, and rev-vdW-DF2 gave the structures and the adsorbates' harmonic vibrations. r²SCAN+rVV10, optB88-vdW and RPBE are single points on those. optB88-vdW is close kin to rev-vdW-DF2, so their agreement shows little. RPBE has no dispersion, and can leave a molecule unbound on those structures, which acts as a false barrier to its landing, so its kinetics means little for bulky precursors.", "network": "The steps were listed by rule: the loss of each ligand, the scissions of small fragments, chosen transfers of H and of ligands, and the ways to volatile products. A step outside that list may be faster. A metal complex or silane that any of our cycles doses is taken only in the pose in which it lands, even where a step makes it on the face. Some have a form that is lower by 0.2 to about 2 eV, so such a step can be far too slow. A larger ligand breaks down only by the one or two routes that a rough search with the learned potential PET-MAD found easiest, and takes H in one order. That choice matters: for one Ru precursor, adding other cycles' carbon fragments cut the growth 7 to 600 times, and the precursor's own deposition thousands of times. The co-reactant by itself runs on all this cycle's steps, which depend on the precursor's ligands, so its own deposit, and whether growth counts as self-limited, can differ greatly between cycles on one face.", "rates": "Harmonic transition-state theory, on the adsorbates' own modes less a saddle's lowest, with those under 50 cm⁻¹ raised to that, and ideal gases with their full entropy. There's no tunnelling, and equivalent paths count once. Diffusion and a molecule's landing in its adsorbed state are assumed to have no barrier. An atom joins or leaves a solid, with no barrier, as a bare adatom. On a flat face a lone one usually lies well above the solid, so the last ligand may leave more easily at a real step or island. A metal atom can also do so with one of the face's O, as at a kink, and in a further run with one halogen. Either can give etching, which may or may not be real. Where DFT's layers of a compound film's own elements, or of Al or Zn, gather into islands, atoms also pass straight between those and the solids, which can speed etching as well as growth, though a step's values are a lone adatom's. Other atoms first have to leave theirs.", "simulation": "Our own mean-field rate equations, with 15 sites a nm² and nothing fitted to measurements, ran from the clean face for up to 100 cycles. Residues can go on building up for thousands, so even a growth that isn't marked as still changing may later fall, or stop. By-products never return, one with a metal, Si or B but no C or H leaves no faster than its vapour pressure in that functional allows (where it isn't also a reactant, and the calculated solids and 100 Pa of O2 can make it up; RPBE's is often many powers of ten above the others', and can give false etching), and the face keeps its structure. In a cycle, residues stay on top and block the face, and a solid that their chemical potentials favour is only noted. The precursor was also run by itself, on the steps that all its cycles on this face share, and once more with its metal's carbides, nitrides, oxides and phosphides free to grow and one atomic layer of the film within reach. Any carbon of its own can also become graphite, with no barrier, in a third such run, and in no other. In those three its own O, and its N except on a nitride, are crowded as its other fragments are. No other solid has a surface of its own, so the model can miss the growth of an oxide that ends a real window. The cycles ended sooner only where they repeated exactly, or were very slow to integrate. Any others are marked as still changing if their deposit varied by over 5% plus 0.005 atoms a nm² in the last 30, unless they swing. A swing's mean can depend on the time steps. The metal and each calculated compound of the film's two elements can grow, with no barrier to nucleation or to mixing, though a bare metal atom reaches a compound only through its pure solid, and one atomic layer of the earlier film can react in each cycle, or in the whole of a reactant's run by itself. Many windows rest on that depth. Bare foreign adatoms that are under 1e-20 a site name no solid, unless the face also holds islands of them, or bare carbon chains.", "crowding": "A fragment's binding weakens as in DFT's layers of it, or of one with the same two or more atoms other than H, and steeply beyond the densest, which a small cell can make too sharp for a large ligand. Any other, and NH3, is raised by the layer's spreading pressure times its van der Waals footprint, and if it's volatile by at most its binding. Any attraction in DFT's layers is left out, unless single atoms gather into islands. A gas with a calculated vapour pressure counts as volatile above 1e-4 Pa, a sharp switch that can itself start or stop the growth. Only this cycle's own layers lend their curves, so another cycle on this face may crowd the same fragment differently. A molecule that may lie on top of the layer takes almost no room, so one that evaporates slowly can pile up past a layer. A metal complex's saddle is raised as its reactants are, and any other by the mean of its two sides. There are no hydrogen bonds between unlike species, so NH3 and H2O are hindered too much. In 5678 of our rev-vdW-DF2 calculations of a fragment or a saddle in a layer of another, made after this rule was chosen, the mean rise was 0.52 eV, and 0.80 eV by this rule, whose mean error was 0.50 eV (77% of the rises' mean size). 40% of those layers were of O, CO, Cl or F, and 75% on pure metals. A full layer can jam, since a step's products need their whole size in it, which can give a false lack of growth. Growth can be very sensitive to those sizes: making one residue 7% smaller cut one cycle's a hundredfold, and giving fragments that differ only in H their own sizes, in place of one, moved some onsets by over 200 K, in several functionals alike. The model also assumes that H crowds only H, that bare metal atoms crowd only each other, that a co-reactant's own O, N, halogen, Si, B, Al or Zn species crowd only each other (but for O beside a halide or oxide precursor), and that all the rest crowd each other. In DFT's layers those groups do crowd each other. The assumption stands in for a real layer's defects and for reactions on top of it, so the groups' amounts can add up to more than a real face holds. One further run has a single group. Where a layer was calculated in two cells, and its lone fragment binds more strongly in the wider one than in the narrower, that gain is left out, as is any smaller repulsion. Once off its Al, the alane's amine is crowded with the precursor's residues, on its own layer's curve, but is raised by at most its binding."}, "checks_against_measurements": ["This model missed our pass mark against published processes (70% of each outcome right, and temperatures within 50 K, better than guessing their median and 75% in order). So did an earlier version, whose cases guided its changes. It ran at its own doses, on flat faces, and is fitted to no case, but wasn't built blind to any. Growth counted, self-limited or not, at any temperature that the paper tried, unless one foreign solid stayed favoured. The figures are rev-vdW-DF2's. Its new cases are too few for a pass. Of 6 processes that grew the metal, it grew it in 3, but all of those are just old cases with one more dose. In 6 that grew an oxide or a nitride, it grew no metal, but nothing else either. For 7 precursors, its temperatures of decomposition were a mean 219 K from the published ones (42% of the absolute temperature; +162 K with its sign), or 120 K (23%; +40 K) if their carbon can become graphite, against 85 K for guessing their median. Many of the published ones are only upper bounds, and one is disputed. On the old cases, which are no test of the changes, it grew the metal in 19 of the 24 that did (RPBE in 4, and rev-vdW-DF2 in 2 if every adsorbate crowds every other), and wrongly in 3 of the 11 that didn't. It was off by 78 K (16%; +58 K) in 18 lowest reported temperatures of growth, against 47 K for guessing, and by 267 K (50%; +255 K) in 8 of decomposition, or 126 K (24%; +37 K) with graphite, against 86 K. Temperatures outside 50 to 650 °C count as those ends, and without graphite 9 of the 15 precursors didn't decompose below 650 °C. Most of the processes that grew the metal burn the ligands of Ru, Rh or Ir, and none confirms the model's growth from a chloride, or of a silicide or an aluminide.", "Against the tabulated enthalpies of 26 whole reactions of 12 precursors (halides, carbonyls and RuO₄), for each molecule of precursor, the mean absolute error was 1.57 eV (47% of the mean size) in rev-vdW-DF2, 1.59 (47%) in r²SCAN+rVV10, 1.94 (57%) in optB88-vdW and 1.76 (52%) in RPBE. Every one was too far uphill in every method, so the methods' spread doesn't show this error. VASP repeated three of them in all but RPBE, and was a further 0.05 to 0.36 eV uphill (2% to 13% of the error). In rev-vdW-DF2, 93 differences between them of over 0.3 eV (5.1 on average) were 15% off, and 95% had the right sign. So rev-vdW-DF2 missed our pass mark (0.5 eV and 15%). For 3 that burn two precursors' ligands, the mean absolute error was 5.53 eV (8.9% of the mean size) in rev-vdW-DF2, 4.46 (7.1%) in r²SCAN+rVV10, 5.67 (9.1%) in optB88-vdW and 4.88 (7.8%) in RPBE. So rev-vdW-DF2 missed our pass mark (the same).", "Against 15 barriers of small molecules on Ru, Rh, Ir and NiAl, derived from measurements (three are those of functionals that match molecular beams, one of them RPBE), the mean absolute error was 0.41 eV (46% of the mean size) in rev-vdW-DF2, 0.50 (55%) in r²SCAN+rVV10, 0.35 (39%) in optB88-vdW and 0.16 (18%) in RPBE. On average rev-vdW-DF2 put the 7 from the gas 0.56 eV (77%) too low, the 5 splittings on the surface 0.29 eV (31%) too low and the 3 recombinations 0.28 eV (22%) too high. In rev-vdW-DF2, 29 differences between them of over 0.2 eV (0.87 on average) were 58% off, and 86% had the right sign. So rev-vdW-DF2 missed our pass mark (0.2 eV and 25%, with differences under 50% off and 85% right in sign). RPBE met it. Trends between faces are barely tested. No measured case had a halogen, a precursor or a large ligand, or was on Mo or a silicide.", "Against 9 binding energies of H, O and small molecules on Ru, Rh and Ir, derived from measurements, the mean absolute error was 0.33 eV (29% of the mean size) in rev-vdW-DF2, 0.49 (43%) in r²SCAN+rVV10, 0.33 (29%) in optB88-vdW and 0.29 (25%) in RPBE. In rev-vdW-DF2, all of them were too strong. RPBE's error is mostly that of NH₃ and two alkanes, which it binds too weakly or not at all. In rev-vdW-DF2, 7 differences between them of over 0.2 eV (0.61 on average) were 25% off, and 100% had the right sign. So rev-vdW-DF2 missed our pass mark (0.2 eV and 25%, with differences under 50% off and 85% right in sign). Trends between faces are barely tested. No measured case had a halogen, a precursor or a large ligand, or was on Mo or a compound."], "this_network": {"fragments": 69, "steps": {"with a saddle": 108, "with no saddle on their lowest proposed path": 2, "with an estimated top": 1}, "layers": 19}, "how_steps_are_given": "Each functional's list is the reaction energy and the barrier (electronic, in eV), and log10 of the rate constant per second at 200, 300 and 400 °C. All are for the bare face, and count from reactants that lie apart, so crowding changes them. A rate is the constant times each reactant's coverage, and a landing's is for one site at its dose's pressure. The bonds and the prefactor are rev-vdW-DF2's, and the prefactor goes with the electronic barrier at 300 °C. The lists of fastest steps rank only scissions, chosen transfers and desorption, and not additions or most other reverse steps, which may be faster.", "cycle": {"simulation": "rev-vdW-DF2's at 400 °C", "outcome": "unlimited growth, off the film's composition, with solid C favoured; the co-reactant by itself, from the clean face, goes on depositing its own metal", "its last cycle's balance for each Ru atom, to two figures, without traces but with side reactions, which an endless supply of gas can make huge": "2.5e+06 AlH3(N(CH3)3)(g) + 0.99 Ru(CO)4(g) → 0.1 Ru4Al13(s) + 0.57 RuAl6(s) + 720000 Al(s) + 1.8e+06 AlH3(g) + 2.5e+06 N(CH3)3(g) + 3.3 CO(g) + 1.1e+06 H2(g) + 0.62 CH4(g) + 0.63 H2O(g)", "route": "One closed route along that cycle's net flows, for one unit of RuAl6. Others run beside it, so its net reaction needn't be the balance.", "net": {"reaction": "6 AlH3(N(CH3)3)(g) + Ru(CO)4(g) → RuAl6(s) + 6 N(CH3)3(g) + 4 CO(g) + 9 H2(g)", "electronic energy, and free energy at 200, 300 and 400 °C with each gas at 1 bar, in eV": {"rev-vdW-DF2": [-0.13, -7.64, -9.09, -10.54], "r²SCAN+rVV10": [-0.13, -7.65, -9.09, -10.55], "optB88-vdW": [0.97, -6.55, -7.99, -9.45], "RPBE": [-1.43, -8.95, -10.39, -11.85]}, "agreement": "The functionals agree on the sign at 300 °C, where they differ by up to 2.40 eV, or 26% of its mean size.", "by_other_methods": {"about": "Enthalpy at 298 K, partly from measurement. The gases and the solid's free atoms are in each method, in Gaussians, with rev-vdW-DF2's vibrations. The atoms condense by their elements' measured enthalpies of sublimation (CRC Handbook, 2000), and a compound forms from its elements in rev-vdW-DF2. It has no spin–orbit coupling, whose lowering of a heavy atom would put deposition further downhill. No rate or simulation uses it. Against the tabulated enthalpies of 12 reductions of gaseous halides and oxides by H₂, the mean absolute error was 0.46 eV (20% of the mean size) in ωB97M-V, 0.55 (23%) in ωB97M(2) and 0.35 (15%) in CCSD(T). So ωB97M-V missed our pass mark (0.5 eV and 15%). On the 26 reactions by which the slabs' methods were checked, the mean absolute error was 0.72 eV (21% of the mean size) in ωB97M-V, 0.85 (25%) in ωB97M(2) and 0.32 (9.4%) in CCSD(T). On the 3 that burn ligands, the mean absolute error was 1.68 eV (2.7% of the mean size) in ωB97M-V, 1.68 (2.7%) in ωB97M(2) and 0.32 (2.1%) in CCSD(T) (on the 1 that gave a value). No scored case had Rh or Ir.", "enthalpy_at_25_°C_eV": {"CCSD(T)": -0.98, "ωB97M-V": -1.03, "ωB97M(2)": -0.3}}}, "doses": [{"dose": "Ru3(CO)12", "sum": "Ru(CO)4(g) → Ru(CO)* + 3 CO(g)", "steps": [{"step": "Ru(CO)4(g) → Ru(CO)4*", "rev-vdW-DF2": [-3.08, 0.0, 0.7, 2.8, 3.7], "r²SCAN+rVV10": [-3.14, 0.0, -1.1, 1.3, 2.9], "optB88-vdW": [-3.11, 0.0, 0.6, 2.7, 3.7], "RPBE": [-1.97, 0.0, 3.7, 3.7, 3.7]}, {"step": "Ru(CO)4* → Ru(CO)3* + CO*", "rev-vdW-DF2": [-0.68, 0.03, 12.2, 12.2, 12.3], "r²SCAN+rVV10": [-0.74, 0.0, 12.5, 12.5, 12.5], "optB88-vdW": [-0.66, 0.03, 12.2, 12.2, 12.3], "RPBE": [-0.82, 0.03, 12.2, 12.2, 12.3], "bonds_at_the_saddle": "Ru–C 2.36 Å", "log10_prefactor": 12.5}, {"step": "Ru(CO)3* → Ru(CO)2* + CO*", "rev-vdW-DF2": [0.96, 1.55, -3.7, -0.9, 1.1], "r²SCAN+rVV10": [1.18, 1.76, -6.0, -2.8, -0.6], "optB88-vdW": [0.87, 1.52, -3.4, -0.7, 1.2], "RPBE": [0.83, 1.77, -6.1, -2.9, -0.6], "bonds_at_the_saddle": "Ru–C 3.48 Å", "log10_prefactor": 12.7}, {"step": "Ru(CO)2* → Ru(CO)* + CO*", "rev-vdW-DF2": [1.45, 2.0, -8.7, -5.1, -2.5], "r²SCAN+rVV10": [1.65, 2.22, -11.1, -7.0, -4.2], "optB88-vdW": [1.36, 1.98, -8.6, -5.0, -2.4], "RPBE": [1.35, 2.21, -11.0, -7.0, -4.1], "bonds_at_the_saddle": "Ru–C 3.40 Å", "log10_prefactor": 12.5}, {"step": "CO* → CO(g)", "times": "3", "rev-vdW-DF2": [0.86, 0.86, 6.8, 8.2, 9.2], "r²SCAN+rVV10": [0.86, 0.86, 6.7, 8.2, 9.1], "optB88-vdW": [0.88, 0.88, 6.6, 8.0, 9.0], "RPBE": [0.59, 0.59, 9.6, 10.5, 11.1], "log10_prefactor": 15.7}]}, {"dose": "AlH3(N(CH3)3)", "sum": "6 AlH3(N(CH3)3)(g) + Ru(CO)* → RuAl6(s) + 6 N(CH3)3(g) + CO(g) + 9 H2(g)", "steps": [{"step": "AlH3(N(CH3)3)(g) → AlH3(N(CH3)3)*", "times": "6", "rev-vdW-DF2": [-2.11, 0.0, 4.9, 4.9, 4.9], "r²SCAN+rVV10": [-2.33, 0.0, 4.9, 4.9, 4.9], "optB88-vdW": [-2.07, 0.0, 4.9, 4.9, 4.9], "RPBE": [-1.28, 0.0, 4.9, 4.9, 4.9]}, {"step": "AlH3(N(CH3)3)* → AlH3* + N(CH3)3*", "times": "6", "rev-vdW-DF2": [0.11, 0.75, 6.8, 8.1, 9.0], "r²SCAN+rVV10": [0.17, 0.89, 5.4, 6.9, 8.0], "optB88-vdW": [0.09, 0.74, 6.9, 8.2, 9.0], "RPBE": [0.17, 0.61, 8.3, 9.3, 10.0], "bonds_at_the_saddle": "Al–N 4.18 Å", "log10_prefactor": 14.7}, {"step": "N(CH3)3* → N(CH3)3(g)", "times": "6", "rev-vdW-DF2": [0.99, 0.99, 7.2, 8.8, 9.9], "r²SCAN+rVV10": [1.07, 1.07, 6.4, 8.1, 9.3], "optB88-vdW": [1.05, 1.05, 6.6, 8.3, 9.5], "RPBE": [0.17, 0.17, 13.0, 13.1, 13.1], "log10_prefactor": 17.5}, {"step": "AlH3* → AlH2* + H*", "times": "6", "rev-vdW-DF2": [0.36, 0.83, 4.9, 6.3, 7.3], "r²SCAN+rVV10": [0.65, 1.09, 2.2, 4.1, 5.5], "optB88-vdW": [0.33, 0.84, 4.8, 6.3, 7.3], "RPBE": [0.28, 0.8, 5.2, 6.6, 7.6], "bonds_at_the_saddle": "Al–H 3.27 Å", "log10_prefactor": 13.6}, {"step": "AlH2* → AlH* + H*", "times": "6", "rev-vdW-DF2": [0.51, 0.82, 4.4, 5.9, 7.0], "r²SCAN+rVV10": [0.71, 1.06, 1.9, 3.8, 5.2], "optB88-vdW": [0.47, 0.75, 5.2, 6.6, 7.5], "RPBE": [0.43, 0.86, 4.0, 5.6, 6.7], "bonds_at_the_saddle": "Al–H 3.61 Å", "log10_prefactor": 13.1}, {"step": "Ru(CO)* → Ru* + CO*", "rev-vdW-DF2": [1.42, 1.91, -8.1, -4.6, -2.2], "r²SCAN+rVV10": [1.49, 1.99, -9.0, -5.4, -2.8], "optB88-vdW": [1.35, 1.91, -8.1, -4.6, -2.2], "RPBE": [1.37, 2.17, -10.9, -7.0, -4.2], "bonds_at_the_saddle": "Ru–C 3.42 Å", "log10_prefactor": 12.2}, {"step": "AlH* → Al* + H*", "times": "6", "rev-vdW-DF2": [0.35, 0.68, 5.4, 6.7, 7.6], "r²SCAN+rVV10": [0.51, 0.93, 2.8, 4.5, 5.8], "optB88-vdW": [0.31, 0.61, 6.2, 7.3, 8.1], "RPBE": [0.26, 0.7, 5.2, 6.6, 7.5], "bonds_at_the_saddle": "Al–H 3.46 Å", "log10_prefactor": 12.7}, {"step": "CO* → CO(g)", "values": "as above"}, {"step": "2 H* → H2*", "times": "9", "rev-vdW-DF2": [0.34, 1.19, 0.7, 2.8, 4.3], "r²SCAN+rVV10": [0.15, 1.0, 2.8, 4.5, 5.8], "optB88-vdW": [0.44, 1.35, -1.0, 1.4, 3.2], "RPBE": [0.33, 1.31, -0.6, 1.8, 3.5], "bonds_at_the_saddle": "H–H 1.11 Å", "log10_prefactor": 13.3}, {"step": "H2* → H2(g)", "times": "9", "rev-vdW-DF2": [0.05, 0.05, 11.7, 11.7, 11.6], "r²SCAN+rVV10": [0.04, 0.04, 11.8, 11.7, 11.6], "optB88-vdW": [0.06, 0.06, 11.6, 11.6, 11.5], "RPBE": [-0.01, 0.0, 12.3, 12.1, 12.0], "log10_prefactor": 12.1}, {"step": "Ru* → Ru(s)", "reaction_energy_eV": {"rev-vdW-DF2": -1.54, "r²SCAN+rVV10": -1.83, "optB88-vdW": -1.37, "RPBE": -1.11}}, {"step": "1/6 Ru(s) + Al* → 1/6 RuAl6(s)", "times": "6", "reaction_energy_eV": {"rev-vdW-DF2": -1.14, "r²SCAN+rVV10": -1.45, "optB88-vdW": -1.07, "RPBE": -1.1}}]}]}, "competing_reactions": {"fastest_steps_of_each_reactant_and_ligand": {"Ru(CO)4*": [{"step": "Ru(CO)4* → Ru(CO)3* + CO*", "values": "as above"}, {"step": "Ru(CO)4* → Ru(CO)4(g)", "rev-vdW-DF2": [3.08, 3.08, -14.6, -9.0, -5.1], "r²SCAN+rVV10": [3.14, 3.14, -15.3, -9.6, -5.6], "optB88-vdW": [3.11, 3.11, -14.9, -9.3, -5.3], "RPBE": [1.97, 1.97, -2.8, 0.7, 3.1], "log10_prefactor": 18.0}], "AlH3(N(CH3)3)*": [{"step": "AlH3(N(CH3)3)* → AlH3* + N(CH3)3*", "values": "as above"}, {"step": "AlH3(N(CH3)3)* → AlH2(N(CH3)3)* + H*", "rev-vdW-DF2": [0.66, 0.88, 4.6, 6.1, 7.2], "r²SCAN+rVV10": [0.79, 1.01, 3.2, 5.0, 6.2], "optB88-vdW": [0.63, 0.86, 4.7, 6.3, 7.3], "RPBE": [0.59, 0.84, 5.0, 6.5, 7.5], "bonds_at_the_saddle": "Al–H 3.76 Å", "log10_prefactor": 13.9}, {"step": "AlH3(N(CH3)3)* → AlH3(N(CH3)3)(g)", "rev-vdW-DF2": [2.11, 2.11, -3.4, 0.4, 3.0], "r²SCAN+rVV10": [2.33, 2.33, -5.8, -1.6, 1.3], "optB88-vdW": [2.07, 2.07, -3.0, 0.7, 3.2], "RPBE": [1.28, 1.28, 5.4, 7.7, 9.2], "log10_prefactor": 18.9}], "CO*": [{"step": "CO* → CO(g)", "values": "as above"}, {"step": "CO* → C* + O*", "rev-vdW-DF2": [-0.47, 0.68, 4.5, 5.7, 6.5], "r²SCAN+rVV10": [-0.29, 0.87, 2.5, 4.0, 5.1], "optB88-vdW": [-0.59, 0.61, 5.3, 6.3, 7.0], "RPBE": [-0.27, 1.0, 1.1, 2.9, 4.1], "bonds_at_the_saddle": "C–O 2.13 Å", "log10_prefactor": 11.7}], "N(CH3)3*": [{"step": "N(CH3)3* → N(CH3)3(g)", "values": "as above"}, {"step": "N(CH3)3* → CH3N(CH2)CH3* + H*", "rev-vdW-DF2": [-0.06, 1.38, -0.6, 1.7, 3.3], "r²SCAN+rVV10": [0.17, 1.44, -1.1, 1.3, 3.0], "optB88-vdW": [-0.16, 1.45, -1.3, 1.1, 2.8], "RPBE": [-0.04, 1.52, -2.0, 0.5, 2.3], "bonds_at_the_saddle": "C–H 1.48 Å", "log10_prefactor": 13.9}]}, "the_precursor_alone": {"about": "One dose and purge of the precursor on the clean face at 400 °C, in rev-vdW-DF2's simulation.", "gases_given_off_less_taken_up_per_nm2": {"CO(g)": 7.5, "Ru(CO)4(g)": -3.6, "Ru3(CO)12(g)": -0.033}, "left_on_each_nm2": {"Ru(CO)2*": 3.6, "Ru(CO)*": 0.071}, "one_of_its_routes": "Ru(CO)4(g) → Ru(CO)2* + 2 CO(g)", "steps": [{"step": "Ru(CO)4(g) → Ru(CO)4*", "values": "as above"}, {"step": "Ru(CO)4* → Ru(CO)3* + CO*", "values": "as above"}, {"step": "Ru(CO)3* → Ru(CO)2* + CO*", "values": "as above"}, {"step": "CO* → CO(g)", "times": "2", "values": "as above"}]}, "by_thermodynamics": {"about": "Each reactant's most favourable overall reaction by itself or with the film, whatever its rate, among the calculated solids and this network's gases, by rev-vdW-DF2's free energy at 300 °C.", "Ru3(CO)12": {"reaction": "8 RuAl(s) + Ru3(CO)12(g) → 4 Al2O3(s) + 11 Ru(s) + 12 C(s)", "electronic energy, and free energy at 200, 300 and 400 °C with each gas at 1 bar, in eV": {"rev-vdW-DF2": [-36.63, -32.82, -32.06, -31.27], "r²SCAN+rVV10": [-39.01, -35.2, -34.44, -33.65], "optB88-vdW": [-38.18, -34.37, -33.61, -32.82], "RPBE": [-25.85, -22.04, -21.27, -20.48]}, "agreement": "The functionals agree on the sign at 300 °C, where they differ by up to 13.17 eV, or 43% of its mean size."}, "AlH3(N(CH3)3)": {"reaction": "AlH3(N(CH3)3)(g) → AlN(s) + 3 CH4(g)", "electronic energy, and free energy at 200, 300 and 400 °C with each gas at 1 bar, in eV": {"rev-vdW-DF2": [-4.87, -5.97, -6.21, -6.44], "r²SCAN+rVV10": [-5.29, -6.39, -6.63, -6.86], "optB88-vdW": [-4.94, -6.04, -6.27, -6.5], "RPBE": [-4.98, -6.09, -6.32, -6.55]}, "agreement": "The functionals agree on the sign at 300 °C, where they differ by up to 0.42 eV, or 7% of its mean size."}}, "decomposition_in_the_gas": {"method": "Single points in Gaussian bases in our DFT code, on PBE0-D3(BJ) structures, for the single steps that a search with the learned potential OrbMol-v2 found likeliest. Saddles have transition-state theory's rates, and bonds that break without one a ceiling, from rejoining at every collision. The rates are for 10 Pa of the vapour in 100 Pa of N2, and are forward ones alone, so less is lost where the products rejoin. Surfaces, chains and routes of several steps aren't counted, and can be far faster. Against 5 measured rates of silanes' and aluminium alkyls' eliminations at high pressure, the rates were off by a mean factor of 18.1 in ωB97M-V, 19.8 in PBE0-D3(BJ) and 86.0 in r²SCAN-D4. As free-energy barriers, in ωB97M-V, 8 differences between them of over 0.2 eV (0.68 on average) were 29% off, and 100% had the right sign. So ωB97M-V missed our pass mark (tenfold, with differences under 50% off and 85% right in sign). No transition metal's rate was checked, nor the slowing at low pressure. These rates aren't in the simulation.", "Ru3(CO)12": {"fastest_at_400_°C": "Ru(CO)4 → Ru(CO)3 + CO", "log10 of a ceiling on the calculated channels' forward rate per second at 200, 300 and 400 °C": {"ωB97M-V": [-1.8, 1.8, 3.9], "PBE0-D3(BJ)": [0.5, 3.7, 4.4], "r²SCAN-D4": [1.1, 4.1, 5.3], "ωB97M(2)": [-1.0, 2.4, 4.8]}, "notes_on_the_results": {"doubts": ["The splitting of Ru3(CO)12 isn't counted as decomposition. In ωB97M-V, under 0.1% of the formula units in 10 Pa are single Ru(CO)4 at 100 °C, and 94.7% at 400 °C. The total lacks their reactions with each other, and the oligomers' own channels, but for a neutral ligand's loss."]}}, "AlH3(N(CH3)3)": {"fastest_at_400_°C": "AlH3(N(CH3)3) → AlH3 + N(CH3)3", "log10 of a ceiling on the calculated channels' forward rate per second at 200, 300 and 400 °C": {"ωB97M-V": [2.3, 4.2, 5.3], "PBE0-D3(BJ)": [2.3, 4.2, 5.3], "r²SCAN-D4": [2.0, 4.1, 5.2], "ωB97M(2)": [2.2, 4.2, 5.3], "CCSD(T)": [2.1, 4.1, 5.3]}}}}, "simulated_growth": {"about": "Simulated every 25 °C. Growth is the metal's atoms a nm² in the last cycle, and counts from 0.15. It's unlimited, as in chemical vapour deposition, if it's over 30 or if a dose of the precursor by itself still deposits over a quarter as much after 200 to 1,900 s of it, on the shared steps, which lack any traps or routes that this cycle's add. That deposit may then still be changing, by tenfold or more. What one reactant deposits otherwise is named at about that share, and etching is a net loss of the metal. Such rates assume an endless supply of gas. Self-limited growth needn't be saturated, since the cycle may clear the residues that stop a reactant by itself. A window is where growth is self-limited, the metal's share of the deposit is within 9 at.% of the film's, the precursor doesn't go on depositing with its residues, and no foreign solid is named. One is named only if it's favoured at the end of every dose (in unlimited growth, of the precursor's), among the elements and the incomplete set of compounds, nearly all binary, that were calculated. The face also has to hold over one atom a nm² of each of its foreign elements, even if only in whole ligands, so a solid may be favoured within a window too. Of several, the one that gains most for each of its atoms is named, though another may be more stable. All four functionals put every checked deposition from a halide, a carbonyl or RuO4 too far uphill, by about half of its enthalpy's mean size, so a lack of growth, or etching, may be false even where they agree.", "doubt": "Any metal from the precursor by itself grows at this compound face's rates, though it would soon cover the face, so such growth may be false. The precursor's carbon has no sink in the model's main runs, so any that stays shuts the face, and limits the growth by assumption. A lack of deposition by the precursor alone, or a window's upper end, is therefore no sign that it's stable. In the other limit, if its carbon can also become graphite with no barrier, which may be too easy, the precursor alone first goes on depositing at 425 °C in rev-vdW-DF2. Only bare C atoms and chains become graphite, so any other fragments can jam the face, and delay that by over 100 K. No calculated solid limits how fast AlH3 can leave, so that volatility is assumed.", "rev-vdW-DF2": {"outcomes": {"50 to 125 °C": "no growth of RuAl, with solid C favoured", "150 °C": "no growth of RuAl, with solid Al2O3 favoured; the co-reactant by itself, from the clean face, goes on depositing its own metal", "175 to 375 °C": "the cycles deposit an excess of the co-reactant's metal, with solid Al2O3 favoured; the co-reactant by itself, from the clean face, goes on depositing its own metal", "400 °C": "unlimited growth, off the film's composition, with solid C favoured; the co-reactant by itself, from the clean face, goes on depositing its own metal", "425 to 550 °C": "unlimited growth, off the film's composition, with solid Al2O3 favoured; the co-reactant by itself, from the clean face, goes on depositing its own metal", "575 to 650 °C": "unlimited growth, off the film's composition, with solid C favoured; the co-reactant by itself, from the clean face, goes on depositing its own metal"}, "°C": [100, 150, 200, 250, 300, 350, 400], "Ru in a cycle": [0, 0, 0, 0, 0, 0.0088, 0.17], "Al in a cycle": [0.0068, 0.44, 14, 230, 2600, 21000, 120000], "Ru from the precursor alone, with no sink for its carbon": [0, 0, 0, 0, 0, 0, 0.056], "Ru from the precursor alone, if its residues can form solids, and its carbon graphite, with no barrier": [0, 0, 0, 0, 0, 0, 0.056], "atoms from AlH3(N(CH3)3) alone, in one dose after a long exposure of the clean face": [0.0068, 0.37, 12, 230, 2600, 21000, 120000], "still_changing_in_the_last_cycle": "125 °C", "C left in broken ligands by its first dose": [0.0063, 0.012, 0.0069, 0, 0, 0, 0], "at_150_°C_where_the_cycles_give_no_growth": {"left_on_each_nm2": {"Al*": 7.1, "H*": 5.6, "AlH3*": 5.4, "Ru(CO)3*": 3.0}}}, "r²SCAN+rVV10": {"outcomes": {"50 to 175 °C": "no growth of RuAl, with solid C favoured", "200 °C": "no growth of RuAl, with solid Al2O3 favoured", "225 °C": "no growth of RuAl, with solid Al2O3 favoured; the co-reactant by itself, from the clean face, goes on depositing its own metal", "250 to 450 °C": "the cycles deposit an excess of the co-reactant's metal, with solid Al2O3 favoured; the co-reactant by itself, from the clean face, goes on depositing its own metal", "475 to 550 °C": "unlimited growth, off the film's composition, with solid C favoured; the co-reactant by itself, from the clean face, goes on depositing its own metal", "575 to 625 °C": "unlimited growth, off the film's composition, with solid Al2O3 favoured; the co-reactant by itself, from the clean face, goes on depositing its own metal", "650 °C": "unlimited growth, off the film's composition, with solid C favoured; the co-reactant by itself, from the clean face, goes on depositing its own metal"}, "°C": [100, 150, 200, 250, 300, 350, 400], "Ru in a cycle": [0, 0, 0, 0, 0, 0, 0.0051], "Al in a cycle": [0, 0, 0.036, 1.2, 20, 180, 1500], "Ru from the precursor alone, with no sink for its carbon": [0, 0, 0, 0, 0, 0, 0], "Ru from the precursor alone, if its residues can form solids, and its carbon graphite, with no barrier": [0, 0, 0, 0, 0, 0, 0], "atoms from AlH3(N(CH3)3) alone, in one dose after a long exposure of the clean face": [0, 0, 0.026, 0.91, 18, 180, 1600], "still_changing_in_the_last_cycle": "225 °C", "C left in broken ligands by its first dose": [0, 0, 0, 0, 0, 0, 0], "at_225_°C_where_the_cycles_give_no_growth": {"left_on_each_nm2": {"AlH3*": 5.4, "Al*": 5.0, "Ru(CO)3*": 2.9, "H*": 0.69}}}, "optB88-vdW": {"outcomes": {"50 to 125 °C": "no growth of RuAl, with solid C favoured", "150 °C": "no growth of RuAl, with solid Al2O3 favoured", "175 to 375 °C": "the cycles deposit an excess of the co-reactant's metal, with solid Al2O3 favoured; the co-reactant by itself, from the clean face, goes on depositing its own metal", "400 to 550 °C": "unlimited growth, off the film's composition, with solid Al2O3 favoured; the co-reactant by itself, from the clean face, goes on depositing its own metal", "575 to 650 °C": "unlimited growth, off the film's composition, with solid C favoured; the co-reactant by itself, from the clean face, goes on depositing its own metal"}, "°C": [100, 150, 200, 250, 300, 350, 400], "Ru in a cycle": [0, 0, 0, 0, 0, 0.011, 0.21], "Al in a cycle": [0.007, 0.1, 6.5, 110, 1300, 11000, 66000], "Ru from the precursor alone, with no sink for its carbon": [0, 0, 0, 0, 0, 0, 0.068], "Ru from the precursor alone, if its residues can form solids, and its carbon graphite, with no barrier": [0, 0, 0, 0, 0, 0, 0.068], "atoms from AlH3(N(CH3)3) alone, in one dose after a long exposure of the clean face": [0.008, 0.15, 5.8, 110, 1300, 11000, 66000], "still_changing_in_the_last_cycle": "150 °C", "C left in broken ligands by its first dose": [0.053, 0.11, 0.054, 0.024, 0.015, 0.0075, 0.006], "at_150_°C_where_the_cycles_give_no_growth": {"left_on_each_nm2": {"H*": 11, "Al*": 5.5, "AlH3*": 5.4, "Ru(CO)3*": 2.9}}}, "RPBE": {"outcomes": {"50 to 125 °C": "no growth of RuAl, with solid C favoured", "150 °C": "no growth of RuAl, with solid Al2O3 favoured", "175 to 300 °C": "the cycles deposit an excess of the co-reactant's metal, with solid Al2O3 favoured; the co-reactant by itself, from the clean face, goes on depositing its own metal", "325 to 475 °C": "the cycles deposit an excess of the co-reactant's metal; the co-reactant by itself, from the clean face, goes on depositing its own metal", "500 to 650 °C": "unlimited growth, off the film's composition, with solid C favoured; the co-reactant by itself, from the clean face, goes on depositing its own metal"}, "°C": [100, 150, 200, 250, 300, 350, 400], "Ru in a cycle": [0, 0, 0, 0, 0, 0, 0], "Al in a cycle": [0, 0.11, 6.7, 120, 1400, 10000, 51000], "Ru from the precursor alone, with no sink for its carbon": [0, 0, 0, 0, 0, 0, 0], "Ru from the precursor alone, if its residues can form solids, and its carbon graphite, with no barrier": [0, 0, 0, 0, 0, 0, 0], "atoms from AlH3(N(CH3)3) alone, in one dose after a long exposure of the clean face": [0, 0.15, 6.0, 120, 1400, 10000, 51000], "still_changing_in_the_last_cycle": "150 °C", "C left in broken ligands by its first dose": [0, 0, 0, 0, 0, 0, 0], "at_150_°C_where_the_cycles_give_no_growth": {"left_on_each_nm2": {"AlH3*": 5.4, "H*": 5.1, "Al*": 3.6, "Ru(CO)3*": 3.0}}}, "rev-vdW-DF2, if every adsorbate crowds every other": {"50 to 150 °C": "no growth of RuAl, with solid C favoured", "175 to 225 °C": "no growth of RuAl, with solid C favoured; the co-reactant by itself, from the clean face, goes on depositing its own metal", "250 to 350 °C": "no growth of RuAl, with solid Al2O3 favoured; the co-reactant by itself, from the clean face, goes on depositing its own metal", "375 °C": "the cycles deposit an excess of the co-reactant's metal, with solid Al2O3 favoured; the co-reactant by itself, from the clean face, goes on depositing its own metal", "400 to 450 °C": "unlimited growth, off the film's composition, with solid C favoured; the co-reactant by itself, from the clean face, goes on depositing its own metal", "475 to 550 °C": "unlimited growth, off the film's composition, with solid Al2O3 favoured; the co-reactant by itself, from the clean face, goes on depositing its own metal", "575 to 650 °C": "unlimited growth, off the film's composition, with solid C favoured; the co-reactant by itself, from the clean face, goes on depositing its own metal"}}, "one_simulated_cycle": {"about": "Cycle 70 of rev-vdW-DF2's simulation at 400 °C, on each nm². Only the largest amounts are given.", "doses": [{"dose": "Ru3(CO)12", "gases_given_off_less_taken_up": {"CO(g)": 0.46, "Ru(CO)4(g)": -0.17}, "left_after_its_purge": {"Al*": 8.5, "Ru(CO)2*": 2.8, "Ru(CO)*": 1.3}, "change_in_solids": {"Al(s)": -0.22, "RuAl6(s)": 0.037}}, {"dose": "AlH3(N(CH3)3)", "gases_given_off_less_taken_up": {"AlH3(N(CH3)3)(g)": -430000, "N(CH3)3(g)": 430000, "AlH3(g)": 300000, "H2(g)": 190000, "CO(g)": 0.12, "H2O(g)": 0.11, "CH4(g)": 0.11}, "left_after_its_purge": {"Al*": 8.6, "Ru(CO)2*": 2.7, "Ru(CO)*": 1.3}, "change_in_solids": {"Al(s)": 120000, "RuAl6(s)": 0.063}}]}, "simulated_window_up_to_400_°C": {"rev-vdW-DF2": "none", "r²SCAN+rVV10": "none", "optB88-vdW": "none", "RPBE": "none", "agreement": "No functional has one.", "rev-vdW-DF2, if every adsorbate crowds every other": "none"}}